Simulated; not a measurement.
{"formula": "Th2Ta2O9", "space_group": "C222_1", "property": "refractive index and optical absorption", "method": {"name": "r²SCAN by independent particles, moved to HSE06's gap, without excitons, local fields, phonons or spin–orbit coupling", "program": "dft", "known_error": "In our tests on 54 crystals with direct gaps over 1.2 eV, it missed the refractive index measured below the gap by 3% on average, while Abbe numbers were about a quarter too high, and absorption near the edge was often only half the measured."}, "notes": ["The onsets share the error of HSE06's gap. In our tests on 35 oxides of early transition metals to which it gave over 4 eV, HSE06's gap was always wider than the measured one, mostly an edge of absorption, by 1.0 eV on average.", "The remaining notes are on the crystal's structure and ground state.", "In a wide-gap oxide of Ti, V, Nb, Ta, Mo or W, the gap in r²SCAN is typically 0 to 15% below the measured edge of absorption, by our tests.", "With spin–orbit coupling a gap in r²SCAN is usually too narrow, so it needn't be nearer the real one than the gap without."], "caution": "Some of these results are doubtful; see the notes after them.", "structure": {"cell": {"a": 11.643, "b": 15.533, "c": 7.42}, "sites": [["Th", "4b", 0, 0.2058, 0.25], ["Th", "4b", 0, 0.759, 0.25], ["Th", "8c", 0.2378, 0.372, 0.4858], ["Ta", "4a", 0.9919, 0, 0], ["Ta", "4b", 0, 0.5061, 0.25], ["Ta", "8c", 0.2274, 0.3734, -0.0022], ["O", "4a", 0.1749, 0, 0], ["O", "4a", 0.4312, 0, 0], ["O", "4a", 0.8182, 0, 0], ["O", "4b", 0, 0.0291, 0.25], ["O", "8c", 0.0232, 0.124, 0.9657], ["O", "8c", 0.0807, 0.2906, 0.4768], ["O", "8c", 0.1075, 0.3991, 0.7989], ["O", "8c", 0.1208, 0.425, 0.1773], ["O", "8c", 0.1544, 0.2624, 0.0002], ["O", "8c", 0.1827, 0.148, 0.2833], ["O", "8c", 0.1832, 0.1615, 0.7004]], "relaxed_in": "r²SCAN", "starting_structure": "a measured one from the Crystallography Open Database"}, "values": {"refractive_index_at_long_wavelengths": 2.15, "electronic_permittivity": 4.63, "refractive_index_at_589_nm": 2.2, "refractive_index_at_589_nm_by_polarisation": {"along a": 2.19, "along b": 2.18, "along c": 2.23}, "birefringence_at_long_wavelengths": 0.04, "birefringence_at_589_nm": 0.042, "abbe_number": 34, "onset_of_direct_absorption_at_1_per_μm_eV": 5.22, "onset_above_band_gap_eV": 0.27, "onset_of_direct_absorption_at_10_per_μm_eV": 5.53, "direct_absorption_at_589_nm_per_μm": 0, "efficiency_of_an_ideal_solar_cell_0.5_μm_thick_by_direct_absorption_percent": 0.0}, "ground_state": {"method": "r²SCAN", "program": "dft", "energy_above_hull_meV_per_atom": 26, "magnetic_order": "none"}, "notes_on_the_results": {"notes": ["Every transition is moved up by 1.03 eV, which makes the least direct gap 4.95 eV, as in HSE06. That is also its band gap.", "The transition across r²SCAN's least direct gap, at Γ, is forbidden or nearly so: its Kane energy 2|p|²/m is under 0.01 eV. The first transition at that point whose mean Kane energy is 1 eV or more lies 0.66 eV higher.", "The polarisations' onsets lie close together: their spread, from where one reaches 1 per μm to where all do, is 0.02 eV.", "Up to 12 eV, the mean ε₂, smoothed by 0.1 eV, has a peak of 6.3 at 6.8 eV.", "Spin–orbit coupling, which is left out, narrows the least direct gap by 0.14 eV, and may move the onsets by as much.", "The remaining notes are on the crystal's structure and ground state.", "The ground state's band edges weren't searched for again with spin–orbit coupling, so its gap with that may be too wide."]}, "run_times": {"this_property": ["HSE06 single point with band energies (52 atoms, 8 k-points, bands at 2 k-points): 39 s on 16 vCPUs (AMD EPYC).", "r²SCAN single point with independent-particle optics (52 atoms, 24 k-points, 12-point k-mesh for the optics, 491 bands, k·p interpolation between the k-points): 87 s on 16 vCPUs (AMD EPYC).", "r²SCAN single point with independent-particle optics (52 atoms, 24 k-points, 1 k-point for the optics, 222 empty bands): 44 s on 16 vCPUs (AMD EPYC).", "Together these used 45 vCPU-minutes."]}}